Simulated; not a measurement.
{"material": "amorphous Hf₆₀La₂₁Si₁₀Zr₉ oxide", "family": "amorphous high-κ oxides", "design": {"base": "Hf", "second": "Zr", "second_percent": 9, "third": "Si", "third_percent": 10, "fourth": "La", "fourth_percent": 21, "nitrogen": 0}, "nominal_atomic_percent": {"Hf": 20.73, "La": 7.25, "O": 65.46, "Si": 3.45, "Zr": 3.11}, "method": "One cell of this glass, which learned potentials quenched from the melt and DFT then relaxed. One cell's values scatter about the glass's. Springs kept the hot anions from pairing. So fast a quench leaves more disorder than a real glass has, and the composition may really crystallise or unmix. VASP then calculated the cells in r²SCAN+rVV10 at one k-point, without spin. A cell counts as relaxed if no force is over 0.15 eV/Å. A learned potential proposes how the ions follow a strain or a field, and directions in which it slides are pinned. That can leave one cell's modulus a fifth too high. The moduli are Voigt's averages, an upper bound. Neighbours are counted within 1.32 times the cation's usual distance to its three nearest anions, and their means are over the cations. The mean bond length averages each kind of bond's median. The formation energy is from the elements' crystals and molecules, whose runs had their own cutoff and k-meshes, with no correction. The electrons' responses are plain r²SCAN's. The spectrum is of independent electrons on a finer mesh, with the empty bands raised by HSE06's shift. Tauc's line is fitted where α is 30,000 to 200,000 per cm, and no gap is given where it ends well below the cells' lowest transitions. The index is at 633 nm, from ε∞ in a finite field, with that spectrum's dispersion.", "check_against_measurements": {"summary": "Against measurements on dense films and bulk glasses of oxides and oxynitrides, this method's mean error, and its root-mean-square error in a change, were: density 1% low and 5% (45 cases); Young's modulus 18% low and 21% (29 cases); index 1% high and 3% (34 cases); dielectric constant κ 3% low and 37% (76 cases); Tauc gap 13% low and 23% (31 cases, and 1 with no value). Over amorphous materials of all sorts, they were 1% high and 2% for 50 bond lengths, and 1% high and 13% for 53 coordination numbers. No formation energy or thermal conductivity was compared.", "properties": {"density": {"bar": "met", "least_change_taken_as_resolved": "12%"}, "Young's modulus": {"bar": "missed, with an error in a change of 21% (23% among films), against a bar of 11% and 64% for predicting no change", "least_change_taken_as_resolved": "26%"}, "refractive index": {"bar": "missed, with an error in a change of 4.1% among films, against a bar of 3.5% and 19% for predicting no change", "least_change_taken_as_resolved": "7%"}, "dielectric constant κ": {"bar": "missed, with an error in a change of 37% (45% among films), against a bar of 15% and 90% for predicting no change", "least_change_taken_as_resolved": "57%"}, "Tauc gap": {"bar": "missed, with an error in a change of 23%, against a bar of 9% and 39% for predicting no change", "least_change_taken_as_resolved": "26%"}, "mean bond length": {"bar": "missed, with an error in a change of 2.7% among films, against a bar of 2% and 22% for predicting no change", "least_change_taken_as_resolved": "4%"}, "mean coordination number": {"bar": "missed, with an error in a change of 13% (15% among films), against a bar of 10% and 69% for predicting no change", "least_change_taken_as_resolved": "17%"}}}, "atoms_in_the_cell": {"Hf": 21, "La": 8, "O": 66, "Si": 3, "Zr": 3}, "density_g_per_cm3": 7.632, "youngs_modulus_gpa": 124.187, "mean_coordination": 6.286, "mean_bond_length_angstrom": 2.174, "formation_energy_ev_per_atom": -3.705, "static_dielectric_constant": 21.601, "refractive_index": 2.026, "tauc_gap_ev": 5.626, "bulk_modulus_gpa": 111.992, "shear_modulus_gpa": 47.213, "electronic_dielectric_constant": 3.991, "hse06_gap_between_levels_at_gamma_ev": 5.349, "failures": [], "structure_from_the_learned_potential": {"cubic_cell_side_angstrom": 11.112, "positions_angstrom": {"Hf": [[9.69, 9.132, 9.579], [4.118, 8.854, 0.66], [6.058, 10.488, 8.564], [2.717, 1.09, 1.435], [3.826, 6.58, 9.499], [3.334, 6.629, 3.861], [3.438, 9.314, 6.645], [0.308, 1.948, 7.512], [9.09, 9.041, 3.264], [4.701, 4.961, 1.189], [8.008, 8.222, 6.443], [7.574, 3.263, 1.422], [0.142, 9.502, 6.18], [6.945, 6.106, 3.451], [2.65, 0.898, 4.693], [5.386, 6.712, 6.735], [2.205, 10.494, 9.428], [8.441, 4.364, 6.792], [5.194, 2.167, 3.102], [0.05, 6.333, 5.031], [1.194, 9.206, 3.033]], "La": [[5.795, 3.485, 9.157], [10.469, 0.585, 0.655], [8.796, 0.923, 5.168], [3.043, 4.02, 6.538], [1.622, 3.692, 10.202], [10.071, 6.44, 0.845], [5.651, 9.721, 4.125], [0.229, 6.401, 8.329]], "O": [[10.316, 4.795, 10.042], [3.986, 2.767, 1.501], [2.0, 5.902, 9.524], [10.182, 5.442, 6.55], [6.698, 3.328, 6.614], [0.212, 10.303, 10.038], [8.42, 10.627, 2.228], [8.699, 10.502, 10.697], [3.979, 4.532, 10.464], [4.623, 5.186, 7.95], [3.965, 8.254, 4.958], [7.537, 6.314, 7.069], [7.662, 8.976, 8.555], [6.294, 0.717, 10.017], [6.562, 1.55, 1.597], [6.503, 4.379, 0.236], [3.058, 5.156, 2.388], [3.038, 8.508, 10.09], [5.671, 9.749, 1.752], [6.456, 1.154, 4.374], [10.634, 8.576, 2.015], [5.966, 6.931, 9.109], [5.157, 6.54, 2.748], [1.924, 10.048, 4.957], [8.921, 2.584, 3.177], [1.667, 1.951, 5.991], [9.624, 7.713, 4.975], [7.963, 9.731, 4.983], [3.042, 8.573, 2.311], [1.881, 5.125, 4.718], [0.979, 7.524, 6.296], [4.39, 2.341, 7.727], [10.811, 7.661, 10.191], [4.094, 10.376, 8.335], [1.223, 1.935, 0.484], [1.244, 10.862, 1.956], [4.446, 5.658, 5.289], [8.959, 2.764, 0.108], [8.279, 7.638, 10.572], [6.692, 7.328, 4.967], [10.543, 0.181, 6.741], [6.022, 9.201, 10.416], [1.264, 7.238, 3.591], [1.089, 3.843, 7.871], [8.036, 7.479, 2.534], [1.667, 9.705, 7.578], [3.703, 7.535, 7.599], [4.24, 11.055, 5.72], [8.247, 3.823, 8.808], [1.808, 2.111, 3.2], [1.74, 1.202, 8.792], [6.07, 4.039, 2.799], [8.574, 4.919, 2.248], [5.906, 8.843, 6.812], [9.884, 8.655, 7.537], [10.42, 2.234, 9.31], [3.96, 0.489, 3.036], [10.647, 10.051, 4.241], [4.536, 6.865, 0.323], [8.166, 4.759, 4.692], [6.907, 0.451, 7.121], [4.131, 2.51, 4.828], [9.625, 2.723, 6.44], [3.354, 10.838, 0.082], [10.672, 4.582, 3.834], [0.582, 4.671, 1.27]], "Si": [[6.953, 7.993, 9.751], [9.163, 4.119, 3.582], [9.472, 3.436, 9.802]], "Zr": [[6.96, 10.836, 0.639], [1.432, 4.074, 2.908], [5.557, 1.7, 6.261]]}}, "structure_relaxed_by_dft": {"cubic_cell_side_angstrom": 11.093, "positions_angstrom": {"Hf": [[9.676, 9.122, 9.547], [4.109, 8.841, 0.66], [6.058, 10.45, 8.547], [2.709, 1.088, 1.447], [3.823, 6.572, 9.481], [3.321, 6.618, 3.835], [3.44, 9.29, 6.64], [0.296, 1.944, 7.502], [9.074, 9.03, 3.242], [4.695, 4.964, 1.19], [7.997, 8.196, 6.421], [7.561, 3.256, 1.431], [0.153, 9.483, 6.179], [6.931, 6.093, 3.443], [2.654, 0.889, 4.7], [5.365, 6.704, 6.694], [2.211, 10.481, 9.412], [8.422, 4.354, 6.774], [5.189, 2.172, 3.105], [0.051, 6.32, 5.012], [1.195, 9.197, 3.033]], "La": [[5.785, 3.499, 9.138], [10.452, 0.587, 0.631], [8.78, 0.907, 5.163], [3.037, 4.016, 6.519], [1.636, 3.675, 10.165], [10.089, 6.45, 0.851], [5.637, 9.709, 4.107], [0.229, 6.379, 8.31]], "O": [[10.303, 4.789, 10.031], [3.952, 2.781, 1.519], [2.004, 5.88, 9.491], [10.151, 5.439, 6.531], [6.687, 3.317, 6.589], [0.214, 10.286, 10.013], [8.41, 10.637, 2.229], [8.679, 10.474, 10.669], [3.979, 4.526, 10.439], [4.607, 5.176, 7.918], [3.975, 8.213, 4.973], [7.509, 6.293, 7.049], [7.65, 8.95, 8.534], [6.28, 0.715, 9.998], [6.532, 1.555, 1.6], [6.485, 4.37, 0.243], [3.042, 5.165, 2.365], [3.026, 8.497, 10.069], [5.65, 9.744, 1.748], [6.445, 1.154, 4.373], [10.615, 8.583, 1.998], [5.954, 6.903, 9.097], [5.148, 6.536, 2.737], [1.929, 10.022, 4.943], [8.897, 2.577, 3.176], [1.672, 1.925, 6.011], [9.603, 7.685, 4.944], [7.944, 9.704, 4.97], [3.05, 8.548, 2.328], [1.877, 5.119, 4.693], [0.994, 7.508, 6.278], [4.382, 2.332, 7.725], [10.8, 7.654, 10.158], [4.091, 10.361, 8.325], [1.209, 1.979, 0.544], [1.24, 10.834, 1.935], [4.44, 5.631, 5.252], [8.927, 2.752, 0.108], [8.278, 7.613, 10.551], [6.675, 7.313, 4.958], [10.514, 0.17, 6.752], [6.01, 9.177, 10.396], [1.241, 7.226, 3.565], [1.068, 3.845, 7.845], [8.013, 7.479, 2.53], [1.669, 9.701, 7.566], [3.694, 7.523, 7.594], [4.246, 11.025, 5.715], [8.237, 3.815, 8.785], [1.791, 2.076, 3.225], [1.739, 1.223, 8.818], [6.05, 4.043, 2.804], [8.555, 4.922, 2.242], [5.893, 8.825, 6.81], [9.871, 8.626, 7.515], [10.404, 2.221, 9.305], [3.954, 0.492, 3.038], [10.632, 10.024, 4.245], [4.524, 6.862, 0.326], [8.147, 4.749, 4.686], [6.909, 0.443, 7.11], [4.119, 2.505, 4.834], [9.624, 2.721, 6.417], [3.35, 10.824, 0.087], [10.657, 4.583, 3.816], [0.584, 4.69, 1.271]], "Si": [[6.947, 7.964, 9.737], [9.147, 4.117, 3.571], [9.455, 3.43, 9.791]], "Zr": [[6.947, 10.83, 0.638], [1.437, 4.052, 2.889], [5.546, 1.682, 6.262]]}}, "run_times": ["melt and quench on the learned potential PET-MAD-S 1.6 (with VASP's single points, to correct its pressure), 6 runs (96 to 101 atoms): 5,846 to 8,310 s each on 4 vCPUs (AMD EPYC).", "r²SCAN+rVV10 relaxation in VASP, 6 runs (96 to 101 atoms): 812 to 3,730 s each on 16 vCPUs (AMD EPYC).", "r²SCAN response to a field in VASP, 4 runs (96 to 101 atoms): 1,242 to 3,422 s each on 16 vCPUs (AMD EPYC, Intel Xeon).", "r²SCAN+rVV10 force constants in VASP, 4 runs (96 to 101 atoms): 500 to 1,126 s each on 16 vCPUs (AMD EPYC).", "r²SCAN+rVV10 elastic constants in VASP, 5 runs (96 to 101 atoms): 1,010 to 1,943 s each on 16 vCPUs (AMD EPYC, Intel Xeon).", "HSE06 levels in VASP, 4 runs (96 to 101 atoms): 206 to 442 s each on 16 vCPUs (AMD EPYC).", "r²SCAN optical spectrum in VASP, 4 runs (96 to 101 atoms): 797 to 1,263 s each on 16 vCPUs (AMD EPYC, Intel Xeon).", "r²SCAN+rVV10 elastic constants in VASP, with no result: 1,306 s on 16 vCPUs (AMD EPYC)."]}